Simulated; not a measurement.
{"formula": "YPd4Ge12", "space_group": "Im-3", "property": "optical response and colour of a metal", "method": {"name": "r²SCAN", "program": "dft", "known_error": "In our tests on 21 metals, its reflectance near 633 nm missed the measured one by 4 percentage points in the median, but by 19 to 28 in copper, TiN and AuAl₂, and in an earlier test by 38 in VN."}, "notes": ["The spectrum is that of independent particles, without local fields or spin–orbit coupling. The free electrons' damping isn't calculated, but taken as 0.1 eV. The transitions between bands are smeared by 0.1 eV, and their lifetimes, which would smooth peaks and dips, are left out.", "A reflectance is a flat surface's at normal incidence, and the colour is that of its mirror reflection in daylight. They and ε are means over polarisations. The film is free-standing and has that mean ε, and the sunlight is AM1.5G. The sphere is far smaller than the wavelength, and a value for a range is a mean over photon energy. The dip is the lowest clear local minimum from 390 to 750 nm, and its place is only rough.", "The lowest plasmon is taken as the first energy at which ε₁ rises through zero with an ε₂ under 2, or under 5 if that zero is sharp. The strongest peak of energy loss can lie far higher. Over 8 eV ε₁ often grazes zero, so the plasmon can be many eV wide, and another zero could have counted. Its energy hasn't been tested against measurement."], "values": {"unscreened_plasma_energy_of_free_electrons_eV": 3.49, "lowest_plasmon_eV": 16.91, "interband_onset_eV": null, "reflectance_percent": {"450 nm": 64, "550 nm": 59, "633 nm": 56, "650 nm": 57}, "permittivity_at_633_nm": {"ε1": 1.1, "ε2": 24}, "dip_in_reflectance": {"wavelength_nm": 620, "reflectance_percent": 56}, "interband_ε2": {"0.5 eV": 98, "0.75 eV": 70, "1 eV": 55, "1.25 eV": 36, "1.5 eV": 28, "2 eV": 24, "3 eV": 18, "5 eV": 6.6}, "colour_CIELAB": {"L*": 81, "a*": -2, "b*": -4, "C*": 4}, "sunlight_absorbed_by_an_opaque_piece_percent": 35, "daylight_through_a_10_nm_film_percent": 15, "absorption_of_a_small_sphere_in_water_um2_per_um3": {"400 to 700 nm": 11, "700 to 1350 nm": 4.3}, "mean_interband_ε2_from_800_to_2500_nm": 53}, "structure": {"cell": {"a": 8.623}, "sites": [["Y", "2a", 0, 0, 0], ["Pd", "8c", 0.25, 0.25, 0.25], ["Ge", "24g", 0, 0.1508, 0.3541]], "relaxed_in": "r²SCAN", "starting_structure": "a guess, made by putting other elements into a known structure and scaling its cell"}, "ground_state": {"method": "r²SCAN", "program": "dft", "energy_above_hull_meV_per_atom": 149, "magnetic_order": "none"}, "notes_on_the_results": {"notes": ["The mean ε₁ first rises through zero at 1.92 eV, but with an ε₂ of 24 that is too damped to count as a plasmon. The lowest zero that is sharp, or has little loss, is the plasmon at 16.91 eV.", "The mean ε₂ of the transitions between bands is already over 1 at 0.3 eV, the lowest energy that is looked at, so no onset is given. A clear window, in which it stays under 1 just above the plasmon, is looked for only where the plasmon lies under 5 eV.", "The absorption of a small sphere of it in water has no strong, clear peak between 0.5 and 5 eV, but rises to 78 μm² per μm³ by 5 eV. The sphere's plasmon needs ε₁ near −3.5 and a small ε₂."]}, "run_times": {"this_property": ["r²SCAN single point with independent-particle optics (17 atoms, 6×6×6 k-mesh, 246 bands, k·p interpolation between the k-points): 2.5 min on 4 vCPUs (Intel Xeon)."]}}